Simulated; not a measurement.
{"subject": "Diffusion of Mo along the coincidence interface of Ru(0001) with TiN(001)", "series": ["Solutes and the host's own atoms diffusing along the coincidence interface of Ru(0001) with TiN(001), in which the moving element changes", "Diffusion of Mo along interfaces of Ru (hcp), in which the liner or cap changes"], "method": "Plane-wave PAW r²SCAN, at a cutoff of 510 eV, with no spin–orbit coupling, zero-point energy, tunnelling or entropy. The periodic cell has 184 sites and one defect, 9.8 Å from its images. Its size is fixed, as are the atoms at its second interface, 12.9 Å away through the Ru and 8.6 Å on the other side. The perfect crystal's cell has 96 sites, and meshes that are about as dense. A learned potential proposed the defect's forms and the hops between them, some of several atoms at once, from 4.5 Å into the Ru, where heights are negative, to 1.0 Å beyond the interface. The guest wasn't tried on the sites of the TiN or inside that, where it may lie lower. An optimiser of ours then relaxed on r²SCAN's forces the forms that might be lowest, and the forms and saddles of the lowest routes, aiming at 0.03 eV/Å, on 4 k-points and with a Gaussian smearing of 0.25 eV. Those runs had no spin. It passed by those of the host's hops that the potential, corrected by the case's DFT results, put about 0.3 eV or more under their route's top. For some lesser hop it found only a path that stays under the route's top, and no saddle. Hops in which atoms pass from site to site in a ring round the cell were left out. Each relaxed hop was traced from end to end, in steps that move no atom by more than about 1 Å, so a short one may have no points but its ends and its top. No frequencies were calculated. Each energy is a single point on 26 k-points, with a search for lower electronic states, extrapolated from a smearing of 0.15 eV. There the program solves a few k-points and interpolates to the rest, and the search's trials take a coarser mesh. The other methods are such single points on r²SCAN's deciding structures, on 26 k-points, scaled to their own volume of Ru: PBEsol (480 eV, lengths × 0.9954) and RPBE (480 eV, lengths × 1.0116). Lengths, charges and moments are r²SCAN's. A route is a chain of hops that carries Mo on without end, at least partly along the named direction, and its migration barrier is its highest point over that defect's lowest form. A guest and its vacancy or extra atom travel together, within about half the cell's width, so routes on which they part are left out. Each activation energy counts from the lowest state in its own cell, so where the interface binds the mover it can have a higher one than the crystal and still carry more. An activation energy adds the cost of forming that defect from the lowest state of Mo in the same cell, with the host's atoms taken from or given to the perfect crystal.", "known_errors": "In random cases without a gap, a second search, twice as hard and on another potential, changed the easiest direction's value by 0.03 eV on average (2% of the mean value), and by over 0.1 eV in 4 of 32, and the other direction's by 0.02 eV on average (1% of the mean value), and by over 0.1 eV in 3 of 32. In tests, mostly of metals' grain boundaries, a new search in a cell of about twice the area changed the easiest direction's value by 0.15 eV on average (8% of the mean value), and by over 0.1 eV in 7 of 12, and the other direction's by 0.13 eV on average (6% of the mean value), and by over 0.1 eV in 3 of 11. One ordered boundary or interface at 0 K isn't a real one, which is more disordered and has many routes.", "lab_check": "This sort missed its lab check, of activation energies along wires' interfaces. Differences between liners or caps were off by 0.39 eV, or 128% of their measured size. Real liners and caps are often amorphous, and ours are crystals.", "clean_interface": {"method": "r²SCAN", "surface_cells_of_wire_and_partner": [16, 11], "angle_between_their_shortest_lattice_vectors_deg": 4.3, "wire_strain_percent": 0, "partner_principal_strains_percent": [3.1, -0.2], "wire_thickness_A": 12.9, "partner_thickness_A": 8.6, "wire_atoms_in_a_full_layer": 16, "wire_atoms_added_at_the_interface": 0, "wires_outer_layers": [{"atoms": 16, "spacing_from_the_partners_first_layer_A": 2.24}], "pairs_across_the_interface": {"Ru-N": {"shortest_A": 2.16, "within_2.6_A": {"pairs_per_nm2": 9.9, "mean_A": 2.26}}, "Ru-Ti": {"shortest_A": 2.44, "within_3.67_A": {"pairs_per_nm2": 48.4, "mean_A": 3.01}}}, "work_of_separation_J_m2": 2.11, "work_of_parting_one_layer_within_the_wire_J_m2": 4.99, "found_by": "learned potentials' searches over translations and the number of the wire's atoms, with the lowest forms relaxed in r²SCAN. The orientation and termination were chosen, and the interface was kept sharp."}, "in_the_perfect_crystal": [{"defect": "Mo on a site", "searched": {"PET-MAD": {"starts": 5, "forms": 1}, "r²SCAN": {"forms": 1}}, "forms": [{"form": "A", "Mo": {"neighbours_A": {"Ru": [2.65, 2.65, 2.65, 2.65, 2.65, 2.65, 2.72, 2.72, 2.72, 2.72, 2.72, 2.72]}, "next_atom_beyond_those_A": 3.78, "Voronoi_volume_A3": 13.7, "from_the_nearest_Ru_site_A": 0.0, "Bader_charge_e": 0.85}, "over_the_lowest_form_eV": {"r²SCAN": 0.0}}], "lowest_form_over_the_lowest_state_of_Mo_here_eV": {"r²SCAN": 0.0, "PBEsol": 0.0, "RPBE": 0.0}}, {"defect": "Mo in place of Ru, with one Ru vacancy", "searched": {"PET-MAD": {"starts": 40, "forms": 15, "paths": 56}, "r²SCAN": {"forms": 11, "paths": 4, "further_tops_looked_at": 10}}, "forms": [{"form": "A", "Mo": {"neighbours_A": {"Ru": [2.64, 2.65, 2.65, 2.66, 2.67, 2.68, 2.69, 2.71, 2.71, 2.72, 2.73, 2.73]}, "next_atom_beyond_those_A": 3.76, "Voronoi_volume_A3": 13.7, "from_the_nearest_Ru_site_A": 0.03, "Bader_charge_e": 0.86}, "emptiest_Ru_site_before_it_was_emptied": {"neighbours_A": {"Ru": [2.64, 2.64, 2.64, 2.64, 2.64, 2.64, 2.7, 2.7, 2.7, 2.7, 2.7, 2.7]}, "next_atom_beyond_those_A": 3.78, "Voronoi_volume_A3": 13.5}, "nearest_atom_to_that_site_now_A": 2.59, "Mo_to_that_A": 5.02, "over_the_lowest_form_eV": {"r²SCAN": 0.0}}, {"form": "B", "Mo": {"neighbours_A": {"Ru": [2.65, 2.65, 2.65, 2.65, 2.65, 2.65, 2.72, 2.72, 2.72, 2.72, 2.74, 2.74]}, "next_atom_beyond_those_A": 3.77, "Voronoi_volume_A3": 13.7, "from_the_nearest_Ru_site_A": 0.0, "Bader_charge_e": 0.87}, "emptiest_Ru_site_before_it_was_emptied": {"neighbours_A": {"Ru": [2.64, 2.64, 2.64, 2.64, 2.64, 2.64, 2.7, 2.7, 2.7, 2.7, 2.7, 2.7]}, "next_atom_beyond_those_A": 3.78, "Voronoi_volume_A3": 13.5}, "nearest_atom_to_that_site_now_A": 2.61, "Mo_to_that_A": 5.41, "over_the_lowest_form_eV": {"r²SCAN": 0.0}}, {"form": "C", "Mo": {"neighbours_A": {"Ru": [2.62, 2.62, 2.63, 2.63, 2.68, 2.69, 2.69, 2.72, 2.72, 2.78, 2.78]}, "next_atom_beyond_those_A": 3.71, "Voronoi_volume_A3": 14.9, "from_the_nearest_Ru_site_A": 0.09, "Bader_charge_e": 0.83}, "emptiest_Ru_site_before_it_was_emptied": {"neighbours_A": {"Ru": [2.64, 2.64, 2.64, 2.64, 2.64, 2.64, 2.7, 2.7, 2.7, 2.7, 2.7, 2.7]}, "next_atom_beyond_those_A": 3.78, "Voronoi_volume_A3": 13.5}, "nearest_atom_to_that_site_now_A": 2.55, "Mo_to_that_A": 2.55, "over_the_lowest_form_eV": {"r²SCAN": 0.02}}, {"form": "D", "Mo": {"neighbours_A": {"Ru": [2.65, 2.65, 2.65, 2.65, 2.65, 2.66, 2.71, 2.72, 2.72, 2.72, 2.72, 2.76]}, "next_atom_beyond_those_A": 3.77, "Voronoi_volume_A3": 13.7, "from_the_nearest_Ru_site_A": 0.01, "Bader_charge_e": 0.85}, "emptiest_Ru_site_before_it_was_emptied": {"neighbours_A": {"Ru": [2.64, 2.64, 2.64, 2.64, 2.64, 2.64, 2.7, 2.7, 2.7, 2.7, 2.7, 2.7]}, "next_atom_beyond_those_A": 3.78, "Voronoi_volume_A3": 13.5}, "nearest_atom_to_that_site_now_A": 2.6, "Mo_to_that_A": 4.65, "over_the_lowest_form_eV": {"r²SCAN": 0.07}}, {"form": "E", "Mo": {"neighbours_A": {"Ru": [2.65, 2.65, 2.65, 2.65, 2.65, 2.65, 2.72, 2.72, 2.72, 2.72, 2.73, 2.73]}, "next_atom_beyond_those_A": 3.78, "Voronoi_volume_A3": 13.7, "from_the_nearest_Ru_site_A": 0.0, "Bader_charge_e": 0.85}, "emptiest_Ru_site_before_it_was_emptied": {"neighbours_A": {"Ru": [2.64, 2.64, 2.64, 2.64, 2.64, 2.64, 2.7, 2.7, 2.7, 2.7, 2.7, 2.7]}, "next_atom_beyond_those_A": 3.78, "Voronoi_volume_A3": 13.5}, "nearest_atom_to_that_site_now_A": 2.61, "Mo_to_that_A": 6.02, "over_the_lowest_form_eV": {"r²SCAN": 0.08}}], "lowest_form_over_the_lowest_state_of_Mo_here_eV": {"r²SCAN": 2.81, "PBEsol": 3.04, "RPBE": 2.65}, "main_hops": [{"hop": 1, "between_forms": ["C", "C"], "atoms_that_move_A": [["Mo", 2.46]], "Mo_at_the_top": {"neighbours_A": {"Ru": [2.45, 2.45, 2.45, 2.45]}, "next_atom_beyond_those_A": 2.99, "Voronoi_volume_A3": 17.3, "Bader_charge_e": 0.84}, "top_over_its_two_ends_eV": {"r²SCAN": [1.59, 1.59]}, "top_over_the_lowest_form_eV": {"r²SCAN": 1.61}}, {"hop": 2, "between_forms": ["C", "D"], "atoms_that_move_A": [["Ru", 2.67]], "Ru_at_the_top": {"neighbours_A": {"Ru": [2.39, 2.44, 2.44, 2.54, 2.8, 2.81, 2.84, 2.84]}, "next_atom_beyond_those_A": 3.45, "Voronoi_volume_A3": 16.7, "Bader_charge_e": 0.08}, "top_over_its_two_ends_eV": {"r²SCAN": [2.31, 2.27]}, "top_over_the_lowest_form_eV": {"r²SCAN": 2.34}}, {"hop": 3, "between_forms": ["E", "B"], "atoms_that_move_A": [["Ru", 2.58]], "Ru_at_the_top": {"neighbours_A": {"Ru": [2.45, 2.45, 2.45, 2.45]}, "next_atom_beyond_those_A": 2.94, "Voronoi_volume_A3": 17.2, "Bader_charge_e": 0.08}, "top_over_its_two_ends_eV": {"r²SCAN": [2.3, 2.37]}, "top_over_the_lowest_form_eV": {"r²SCAN": 2.37}}, {"hop": 4, "between_forms": ["E", "D"], "atoms_that_move_A": [["Ru", 2.68]], "Ru_at_the_top": {"neighbours_A": {"Ru": [2.39, 2.44, 2.44, 2.55, 2.79, 2.81, 2.81, 2.82]}, "next_atom_beyond_those_A": 3.47, "Voronoi_volume_A3": 16.7, "Bader_charge_e": 0.09}, "top_over_its_two_ends_eV": {"r²SCAN": [2.37, 2.38]}, "top_over_the_lowest_form_eV": {"r²SCAN": 2.45}}], "lowest_route_in_any_direction": {"hops_in_a_repeat": 14, "repeat_A": 4.26, "highest_hop": 4, "migration_barrier_eV": {"r²SCAN": 2.45, "PBEsol": 2.52, "RPBE": 2.25}}}, {"defect": "Mo as an interstitial, or on a site beside an interstitial Ru atom", "not_calculated": "The learned potential put this defect's forms, and any routes that it found, over 1 eV above another's."}], "at_the_interface": [{"defect": "Mo on a site", "searched": {"PET-MAD": {"starts": 48, "forms": 32}, "r²SCAN": {"forms": 12}}, "forms": [{"form": "A", "Mo": {"height_A": -3.17, "neighbours_A": {"Ru": [2.61, 2.67, 2.69, 2.69, 2.7, 2.7, 2.71, 2.72, 2.72, 2.73, 2.76, 2.79]}, "next_atom_beyond_those_A": 3.68, "Voronoi_volume_A3": 14.0, "from_the_nearest_Ru_site_A": 0.02, "Bader_charge_e": 0.86}, "over_the_lowest_form_eV": {"r²SCAN": 0.0}}, {"form": "B", "Mo": {"height_A": -3.21, "neighbours_A": {"Ru": [2.51, 2.64, 2.67, 2.69, 2.69, 2.72, 2.72, 2.72, 2.72, 2.73, 2.76, 2.77]}, "next_atom_beyond_those_A": 3.67, "Voronoi_volume_A3": 13.8, "from_the_nearest_Ru_site_A": 0.03, "Bader_charge_e": 0.88}, "over_the_lowest_form_eV": {"r²SCAN": 0.04}}, {"form": "C", "Mo": {"height_A": -3.21, "neighbours_A": {"Ru": [2.52, 2.64, 2.65, 2.68, 2.7, 2.7, 2.7, 2.71, 2.71, 2.72, 2.73, 2.75]}, "next_atom_beyond_those_A": 3.65, "Voronoi_volume_A3": 13.7, "from_the_nearest_Ru_site_A": 0.03, "Bader_charge_e": 0.88}, "over_the_lowest_form_eV": {"r²SCAN": 0.05}}], "lowest_form_over_the_lowest_state_of_Mo_here_eV": {"r²SCAN": 0.0, "PBEsol": 0.0, "RPBE": 0.0}}, {"defect": "Mo in place of Ru, with one Ru vacancy", "searched": {"PET-MAD": {"starts": 320, "forms": 345, "paths": 678}, "r²SCAN": {"forms": 72, "paths": 30, "further_tops_looked_at": 37}}, "forms": [{"form": "A", "Mo": {"height_A": -3.19, "neighbours_A": {"Ru": [2.5, 2.65, 2.66, 2.67, 2.69, 2.7, 2.71, 2.72, 2.73, 2.74, 2.77, 2.77]}, "next_atom_beyond_those_A": 3.67, "Voronoi_volume_A3": 13.7, "from_the_nearest_Ru_site_A": 0.05, "Bader_charge_e": 0.87}, "emptiest_Ru_site_before_it_was_emptied": {"height_A": -1.39, "neighbours_A": {"Ti": [2.44], "Ru": [2.49, 2.53, 2.53, 2.59, 2.63, 2.64, 2.67, 2.72, 2.72]}, "next_atom_beyond_those_A": 3.18, "Voronoi_volume_A3": 13.2}, "nearest_atom_to_that_site_now_A": 2.34, "Mo_to_that_A": 3.65, "over_the_lowest_form_eV": {"r²SCAN": 0.0}}, {"form": "B", "Mo": {"height_A": -3.16, "neighbours_A": {"Ru": [2.54, 2.6, 2.68, 2.68, 2.68, 2.69, 2.69, 2.72, 2.72, 2.76, 2.76, 2.8]}, "next_atom_beyond_those_A": 3.79, "Voronoi_volume_A3": 13.8, "from_the_nearest_Ru_site_A": 0.04, "Bader_charge_e": 0.87}, "emptiest_Ru_site_before_it_was_emptied": {"height_A": -1.39, "neighbours_A": {"Ti": [2.45], "Ru": [2.51, 2.51, 2.52, 2.62, 2.63, 2.64, 2.67, 2.69, 2.71]}, "next_atom_beyond_those_A": 3.15, "Voronoi_volume_A3": 13.2}, "nearest_atom_to_that_site_now_A": 2.33, "Mo_to_that_A": 4.47, "over_the_lowest_form_eV": {"r²SCAN": 0.06}}, {"form": "C", "Mo": {"height_A": -3.15, "neighbours_A": {"Ru": [2.61, 2.67, 2.68, 2.69, 2.69, 2.7, 2.7, 2.73, 2.73, 2.73, 2.74, 2.75]}, "next_atom_beyond_those_A": 3.66, "Voronoi_volume_A3": 13.9, "from_the_nearest_Ru_site_A": 0.07, "Bader_charge_e": 0.85}, "emptiest_Ru_site_before_it_was_emptied": {"height_A": -1.39, "neighbours_A": {"Ti": [2.45], "Ru": [2.51, 2.51, 2.52, 2.62, 2.63, 2.64, 2.67, 2.69, 2.71]}, "next_atom_beyond_those_A": 3.15, "Voronoi_volume_A3": 13.2}, "nearest_atom_to_that_site_now_A": 2.33, "Mo_to_that_A": 3.58, "over_the_lowest_form_eV": {"r²SCAN": 0.07}}, {"form": "D", "Mo": {"height_A": -3.18, "neighbours_A": {"Ru": [2.65, 2.66, 2.67, 2.69, 2.7, 2.71, 2.72, 2.72, 2.74, 2.75, 2.77]}, "next_atom_beyond_those_A": 3.34, "Voronoi_volume_A3": 15.0, "from_the_nearest_Ru_site_A": 0.07, "Bader_charge_e": 0.86}, "emptiest_Ru_site_before_it_was_emptied": {"height_A": -3.37, "neighbours_A": {"Ru": [2.52, 2.53, 2.55, 2.59, 2.6, 2.67, 2.69, 2.7, 2.71, 2.74, 2.75, 2.77]}, "next_atom_beyond_those_A": 3.69, "Voronoi_volume_A3": 13.1}, "nearest_atom_to_that_site_now_A": 2.29, "Mo_to_that_A": 2.63, "over_the_lowest_form_eV": {"r²SCAN": 1.09}}, {"form": "E", "Mo": {"height_A": -3.35, "neighbours_A": {"Ru": [2.52, 2.54, 2.55, 2.6, 2.64, 2.65, 2.71, 2.78, 2.8, 2.84, 2.85]}, "next_atom_beyond_those_A": 3.66, "Voronoi_volume_A3": 14.8, "from_the_nearest_Ru_site_A": 0.14, "Bader_charge_e": 0.84}, "emptiest_Ru_site_before_it_was_emptied": {"height_A": -3.2, "neighbours_A": {"Ru": [2.66, 2.68, 2.68, 2.68, 2.69, 2.69, 2.69, 2.69, 2.69, 2.71, 2.71, 2.72]}, "next_atom_beyond_those_A": 3.59, "Voronoi_volume_A3": 13.8}, "nearest_atom_to_that_site_now_A": 2.32, "Mo_to_that_A": 2.55, "over_the_lowest_form_eV": {"r²SCAN": 2.36}}], "lowest_form_over_the_lowest_state_of_Mo_here_eV": {"r²SCAN": 0.51, "PBEsol": 0.56, "RPBE": 0.46}, "main_hops": [{"hop": 1, "between_forms": ["E", "D"], "atoms_that_move_A": [["Mo", 2.49]], "Mo_at_the_top": {"height_A": -3.22, "neighbours_A": {"Ru": [2.45, 2.45, 2.47, 2.55, 2.55]}, "next_atom_beyond_those_A": 2.86, "Voronoi_volume_A3": 16.5, "Bader_charge_e": 0.86}, "top_over_its_two_ends_eV": {"r²SCAN": [0.87, 2.13]}, "top_over_the_lowest_form_eV": {"r²SCAN": 3.23}}], "lowest_route_along_[2-1-10]": {"hops_in_a_repeat": 38, "repeat_A": {"[2-1-10]": 2.7, "[01-10]": 9.37}, "highest_hop": 1, "migration_barrier_eV": {"r²SCAN": 3.23, "PBEsol": 3.53, "RPBE": 3.07}}, "lowest_route_along_[01-10]": {"hops_in_a_repeat": 38, "repeat_A": {"[2-1-10]": 2.7, "[01-10]": 9.37}, "highest_hop": 1, "migration_barrier_eV": {"r²SCAN": 3.23, "PBEsol": 3.53, "RPBE": 3.07}}}, {"defect": "Mo as an interstitial, or on a site beside an interstitial Ru atom", "not_calculated": "The learned potential put this defect's forms, and any routes that it found, over 1 eV above another's."}], "result": {"in the perfect crystal": {"carried_in_r²SCAN_by": "Mo in place of Ru, with one Ru vacancy", "activation_energy_eV": {"r²SCAN": 5.26, "PBEsol": 5.55, "RPBE": 4.9}}, "along [2-1-10]": {"carried_in_r²SCAN_by": "Mo in place of Ru, with one Ru vacancy", "activation_energy_eV": {"r²SCAN": 3.74, "PBEsol": 4.09, "RPBE": 3.53}}, "along [01-10]": {"carried_in_r²SCAN_by": "Mo in place of Ru, with one Ru vacancy", "activation_energy_eV": {"r²SCAN": 3.74, "PBEsol": 4.09, "RPBE": 3.53}}, "segregation_energy_eV_negative_if_bound": {"r²SCAN": -0.33, "PBEsol": -0.33, "RPBE": -0.3}, "easiest_top_over_the_lowest_state_in_the_perfect_crystal_eV": {"r²SCAN": 3.41, "PBEsol": 3.76, "RPBE": 3.23}, "easiest_direction_less_the_perfect_crystal_eV": {"r²SCAN": -1.52, "PBEsol": -1.46, "RPBE": -1.37}, "agreement": "The methods agree on the sign. In r²SCAN, PBEsol and RPBE the activation energy is lower along the interface. They span 0.15 eV, or 10% of the largest.", "with_the_segregation_energy_counted": {"about": "That difference plus the segregation energy is the change in the activation energy of the flux of Mo, while it's dilute and in equilibrium with the perfect crystal. A strongly bound one soon fills its sites, and then gains less.", "easiest_direction_less_the_perfect_crystal_eV": {"r²SCAN": -1.85, "PBEsol": -1.79, "RPBE": -1.67}, "agreement": "The methods agree on the sign. In r²SCAN, PBEsol and RPBE that flux has a lower activation energy along the interface. They span 0.18 eV, or 10% of the largest."}, "log10_rates": {"about": "The common logarithm of (kT/h) exp(−E/kT), per second, with that activation energy as E. The prefactor is assumed, and entropies and correlation are left out, so it may be off by a few powers of ten.", "at_100_C": {"easiest direction": {"r²SCAN": -37.6, "PBEsol": -42.3, "RPBE": -34.8, "spread": 7.5}, "perfect crystal": {"r²SCAN": -58.2, "PBEsol": -62.1, "RPBE": -53.3, "spread": 8.8}}, "at_400_C": {"easiest direction": {"r²SCAN": -14.9, "PBEsol": -17.5, "RPBE": -13.3, "spread": 4.2}, "perfect crystal": {"r²SCAN": -26.2, "PBEsol": -28.4, "RPBE": -23.5, "spread": 4.9}}}}, "structures": {"of": "Mo in place of Ru, with one Ru vacancy, at the interface, relaxed in r²SCAN", "cell_A": [[-2.7043, 9.368, 0.0], [-10.8172, 0.0, 0.0], [-0.429, -0.5017, 21.4518]], "interface_at_z_A": 10.73, "symbols": "Ti N Ti N Ti N Ti N Ti N Ti N Ti N Ti N Ti N Ti N Ti N Ru Ru Ru Ru Ru Ru Ru Ru Ru Ru Ru Ru Ru Ru Ru Ru Ti N Ti N Ti N Ti N Ti N Ti N Ti N Ti N Ti N Ti N Ti N Ti N Ti N Ti N Ti N Ti N Ti N Ti N Ti N Ti N Ti N Ti N Ti N Ti N Ti N Ti N Ti N Ti N Ti N Ti N Ti N Ti N Ti N Ru Ru Ru Ru Ru Ru Ru Ru Ru Ru Ru Ru Ru Ru Ru Ru Ru Ru Ru Ru Ru Ru Ru Ru Ru Ru Ru Ru Ru Ru Ru Ru Ru Ru Ru Ru Ru Ru Ru Ru Ru Ru Ru Ru Ru Ru Ru Ru Ru Ru Ru Ru Ru Ru Ru Ru Ru Ru Ru Ru Ru Ru Ru Ru Ru Ru Ru Ru Ru Ru Ru Ru Ru Ru Ru Ru Ru Ru Mo", "lowest_form_A": [[7.96, -3.87, 18.14], [10.02, -4.31, 18.15], [10.36, -2.06, 18.19], [1.72, -2.54, 18.2], [9.64, -6.42, 18.14], [11.72, -6.84, 18.18], [1.25, -4.62, 18.24], [3.47, -5.07, 18.18], [3.83, -2.99, 18.15], [5.86, -3.33, 18.13], [11.35, -8.9, 18.15], [2.63, -9.38, 18.21], [3.11, -7.28, 18.24], [5.17, -7.6, 18.15], [5.55, -5.48, 18.12], [7.59, -5.95, 18.1], [2.13, -0.48, 18.2], [4.16, -0.77, 18.13], [7.23, -8.03, 18.11], [9.32, -8.57, 18.14], [6.25, -1.27, 18.12], [8.32, -1.77, 18.13], [4.21, -9.48, 20.6], [2.86, -7.13, 20.67], [1.54, -4.8, 20.66], [0.24, -2.45, 20.57], [6.92, -9.58, 20.25], [5.55, -7.2, 20.24], [4.14, -4.85, 20.28], [2.8, -2.48, 20.44], [9.62, -9.33, 20.28], [8.22, -7.12, 20.42], [6.9, -4.86, 20.42], [5.57, -2.59, 20.28], [12.5, -9.46, 20.39], [11.12, -7.08, 20.3], [9.69, -4.71, 20.25], [8.29, -2.31, 20.24], [1.7, -2.61, 11.9], [3.77, -3.03, 11.82], [4.07, -0.8, 11.81], [6.28, -1.27, 11.73], [3.37, -5.13, 11.87], [5.46, -5.54, 11.78], [5.85, -3.42, 11.66], [8.0, -3.8, 11.79], [8.37, -1.73, 11.84], [10.41, -2.07, 11.85], [5.09, -7.64, 11.86], [7.19, -8.1, 11.79], [7.68, -6.02, 11.77], [9.72, -6.33, 11.84], [10.09, -4.21, 11.85], [1.33, -4.69, 11.89], [9.38, -8.58, 11.81], [11.42, -8.87, 11.87], [11.77, -6.76, 11.87], [3.06, -7.3, 11.87], [2.67, -9.36, 11.88], [2.04, -0.49, 11.89], [3.8, -2.99, 13.92], [5.87, -3.41, 13.82], [6.23, -1.31, 13.88], [8.33, -1.7, 13.93], [5.51, -5.5, 13.89], [7.59, -5.96, 13.88], [7.96, -3.85, 13.89], [10.06, -4.25, 13.95], [10.42, -2.1, 13.98], [1.7, -2.56, 13.97], [7.22, -8.08, 13.92], [9.31, -8.52, 13.9], [9.69, -6.38, 13.93], [11.78, -6.8, 13.97], [1.33, -4.68, 13.99], [3.42, -5.11, 13.96], [11.4, -8.91, 13.96], [2.68, -9.36, 13.97], [3.04, -7.26, 13.98], [5.14, -7.66, 13.94], [2.06, -0.46, 13.97], [4.16, -0.86, 13.91], [5.87, -3.37, 16.0], [7.96, -3.83, 16.02], [8.32, -1.73, 16.03], [10.42, -2.13, 16.08], [7.59, -5.96, 16.0], [9.68, -6.39, 16.04], [10.04, -4.26, 16.06], [1.33, -4.68, 16.11], [1.7, -2.57, 16.07], [3.79, -2.97, 16.05], [9.31, -8.55, 16.01], [11.4, -8.94, 16.06], [11.78, -6.78, 16.09], [3.04, -7.23, 16.1], [3.41, -5.12, 16.08], [5.5, -5.52, 16.02], [2.68, -9.35, 16.08], [2.06, -0.42, 16.08], [5.14, -7.64, 16.05], [7.22, -8.08, 16.03], [4.16, -0.81, 16.02], [6.24, -1.27, 16.02], [3.3, -8.18, 1.21], [1.93, -5.85, 1.2], [11.4, -3.5, 1.16], [10.06, -1.16, 1.06], [6.05, -8.2, 1.08], [4.7, -5.84, 1.13], [3.34, -3.49, 1.15], [1.97, -1.15, 1.2], [8.73, -8.19, 0.99], [7.36, -5.87, 1.04], [6.02, -3.53, 1.03], [4.68, -1.19, 1.0], [11.44, -8.19, 1.03], [10.08, -5.84, 1.05], [8.72, -3.47, 1.02], [7.37, -1.14, 0.96], [4.68, -8.95, 3.26], [3.32, -6.61, 3.27], [1.96, -4.27, 3.26], [0.59, -1.94, 3.26], [7.38, -8.97, 3.17], [6.03, -6.63, 3.21], [4.68, -4.28, 3.2], [3.32, -1.94, 3.26], [10.08, -8.97, 3.18], [8.73, -6.62, 3.19], [7.39, -4.28, 3.19], [6.04, -1.94, 3.16], [12.76, -8.98, 3.24], [11.4, -6.64, 3.22], [10.06, -4.29, 3.2], [8.72, -1.94, 3.2], [3.31, -8.18, 5.4], [1.95, -5.84, 5.38], [11.42, -3.48, 5.39], [10.07, -1.15, 5.4], [6.02, -8.19, 5.35], [4.66, -5.82, 5.38], [3.33, -3.5, 5.39], [1.95, -1.14, 5.4], [8.74, -8.18, 5.3], [7.38, -5.83, 5.32], [6.02, -3.5, 5.32], [4.68, -1.16, 5.33], [11.44, -8.19, 5.39], [10.1, -5.82, 5.38], [8.74, -3.49, 5.36], [7.38, -1.15, 5.33], [4.66, -8.91, 7.56], [3.32, -6.58, 7.55], [1.96, -4.26, 7.53], [0.6, -1.93, 7.58], [7.38, -8.95, 7.39], [6.0, -6.63, 7.42], [10.09, -8.95, 7.51], [8.77, -6.6, 7.4], [7.35, -4.22, 7.42], [6.07, -1.99, 7.4], [12.8, -8.98, 7.6], [11.43, -6.65, 7.54], [10.08, -4.28, 7.53], [8.7, -1.94, 7.57], [3.36, -7.99, 9.74], [2.02, -5.75, 9.59], [11.52, -3.48, 9.6], [10.09, -1.3, 9.73], [6.14, -8.18, 9.58], [4.78, -5.75, 9.7], [3.36, -3.42, 9.74], [1.96, -1.01, 9.78], [8.67, -8.11, 9.44], [7.37, -5.82, 9.35], [4.73, -4.26, 7.49], [4.73, -1.13, 9.43], [11.42, -8.34, 9.76], [10.06, -5.91, 9.75], [8.53, -3.55, 9.71], [7.23, -1.19, 9.62], [3.3, -1.92, 7.53]], "top_of_the_easiest_route_A": [[7.96, -3.87, 18.14], [10.02, -4.31, 18.15], [10.36, -2.06, 18.19], [1.72, -2.54, 18.2], [9.64, -6.42, 18.14], [11.72, -6.84, 18.18], [1.25, -4.62, 18.24], [3.47, -5.07, 18.18], [3.83, -2.99, 18.15], [5.86, -3.33, 18.13], [11.35, -8.9, 18.15], [2.63, -9.38, 18.21], [3.11, -7.28, 18.24], [5.17, -7.6, 18.15], [5.55, -5.48, 18.12], [7.59, -5.95, 18.1], [2.13, -0.48, 18.2], [4.16, -0.77, 18.13], [7.23, -8.03, 18.11], [9.32, -8.57, 18.14], [6.25, -1.27, 18.12], [8.32, -1.77, 18.13], [4.21, -9.48, 20.6], [2.86, -7.13, 20.67], [1.54, -4.8, 20.66], [0.24, -2.45, 20.57], [6.92, -9.58, 20.25], [5.55, -7.2, 20.24], [4.14, -4.85, 20.28], [2.8, -2.48, 20.44], [9.62, -9.33, 20.28], [8.22, -7.12, 20.42], [6.9, -4.86, 20.42], [5.57, -2.59, 20.28], [12.5, -9.46, 20.39], [11.12, -7.08, 20.3], [9.69, -4.71, 20.25], [8.29, -2.31, 20.24], [1.68, -2.62, 11.91], [3.76, -3.03, 11.86], [4.08, -0.82, 11.82], [6.32, -1.28, 11.79], [3.38, -5.14, 11.88], [5.46, -5.58, 11.82], [5.83, -3.37, 11.73], [8.02, -3.83, 11.86], [8.41, -1.74, 11.88], [10.46, -2.15, 12.0], [5.08, -7.66, 11.84], [7.2, -8.1, 11.78], [7.66, -6.06, 11.66], [9.72, -6.35, 11.85], [10.15, -4.25, 11.92], [1.35, -4.74, 11.91], [9.38, -8.6, 11.81], [11.44, -8.91, 11.86], [11.78, -6.8, 11.86], [3.05, -7.34, 11.87], [2.66, -9.47, 11.77], [2.04, -0.52, 11.86], [3.8, -3.0, 13.95], [5.88, -3.42, 13.9], [6.25, -1.3, 13.92], [8.34, -1.71, 13.96], [5.52, -5.52, 13.9], [7.59, -5.97, 13.88], [7.95, -3.88, 13.9], [10.07, -4.28, 13.98], [10.42, -2.11, 14.02], [1.71, -2.58, 13.99], [7.22, -8.07, 13.92], [9.32, -8.53, 13.91], [9.68, -6.41, 13.94], [11.78, -6.83, 13.97], [1.35, -4.71, 14.01], [3.42, -5.13, 13.97], [11.42, -8.93, 13.96], [2.68, -9.39, 13.96], [3.05, -7.3, 13.97], [5.14, -7.68, 13.94], [2.05, -0.47, 13.97], [4.16, -0.86, 13.91], [5.88, -3.38, 16.02], [7.96, -3.84, 16.04], [8.33, -1.73, 16.05], [10.43, -2.14, 16.11], [7.59, -5.97, 16.01], [9.68, -6.4, 16.05], [10.05, -4.27, 16.07], [1.34, -4.69, 16.12], [1.7, -2.58, 16.09], [3.79, -2.98, 16.06], [9.32, -8.55, 16.01], [11.41, -8.95, 16.06], [11.78, -6.8, 16.09], [3.05, -7.24, 16.1], [3.42, -5.13, 16.09], [5.51, -5.53, 16.03], [2.68, -9.36, 16.09], [2.06, -0.42, 16.08], [5.14, -7.65, 16.05], [7.22, -8.08, 16.03], [4.16, -0.81, 16.02], [6.24, -1.28, 16.03], [3.3, -8.17, 1.2], [1.93, -5.84, 1.2], [11.4, -3.49, 1.15], [10.05, -1.15, 1.05], [6.05, -8.18, 1.06], [4.69, -5.82, 1.13], [3.34, -3.48, 1.14], [1.96, -1.14, 1.18], [8.72, -8.18, 0.98], [7.36, -5.86, 1.04], [6.02, -3.52, 1.02], [4.68, -1.18, 1.0], [11.43, -8.19, 1.04], [10.07, -5.84, 1.04], [8.72, -3.47, 1.0], [7.36, -1.13, 0.96], [4.66, -8.94, 3.24], [3.31, -6.59, 3.26], [1.96, -4.25, 3.25], [0.58, -1.91, 3.24], [7.38, -8.95, 3.16], [6.03, -6.6, 3.2], [4.68, -4.26, 3.21], [3.31, -1.92, 3.21], [10.07, -8.96, 3.17], [8.71, -6.6, 3.18], [7.37, -4.27, 3.18], [6.03, -1.91, 3.17], [12.75, -8.96, 3.23], [11.4, -6.63, 3.21], [10.07, -4.28, 3.14], [8.7, -1.91, 3.17], [3.29, -8.15, 5.37], [1.93, -5.81, 5.36], [11.41, -3.46, 5.36], [10.02, -1.13, 5.36], [6.0, -8.14, 5.32], [4.64, -5.79, 5.36], [3.3, -3.45, 5.36], [1.94, -1.1, 5.37], [8.73, -8.16, 5.28], [7.36, -5.77, 5.34], [6.02, -3.47, 5.32], [4.62, -1.11, 5.28], [11.43, -8.16, 5.38], [10.09, -5.81, 5.34], [8.75, -3.49, 5.23], [7.4, -1.14, 5.34], [4.64, -8.85, 7.54], [3.28, -6.56, 7.55], [1.98, -4.19, 7.52], [0.58, -1.88, 7.49], [7.34, -8.9, 7.36], [5.94, -6.59, 7.4], [4.61, -4.25, 7.44], [3.22, -1.87, 7.48], [10.07, -8.9, 7.49], [8.76, -6.6, 7.39], [5.9, -1.82, 7.35], [12.76, -8.91, 7.55], [11.41, -6.61, 7.55], [10.1, -4.27, 7.52], [3.32, -7.93, 9.77], [1.96, -5.68, 9.61], [11.45, -3.36, 9.55], [9.92, -1.22, 9.41], [6.12, -8.04, 9.55], [4.78, -5.71, 9.74], [3.3, -3.36, 9.78], [1.92, -0.98, 9.76], [8.66, -8.15, 9.45], [7.36, -5.58, 9.19], [6.04, -3.45, 9.31], [4.62, -1.06, 9.39], [11.42, -8.3, 9.75], [10.02, -5.9, 9.74], [8.75, -3.51, 9.88], [7.17, -1.13, 9.67], [7.85, -3.32, 7.51]]}, "run_times": ["search for forms and paths on the learned potential PET-MAD, 26 runs (95 to 184 atoms): 2 to 3,788 s each on 8 vCPUs (AMD EPYC, Intel Xeon).", "search for forms and paths on the learned potential PET-MAD, 2 runs (183 to 185 atoms): 7,486 to 9,106 s each on 16 vCPUs (Intel Xeon).", "force constants on the learned potential PET-MAD, from which DFT's optimiser starts, 28 runs (183 to 184 atoms): 53 to 576 s each on 8 vCPUs (AMD EPYC, Intel Xeon).", "r²SCAN relaxations of forms, paths and saddles in the DFT code, 31 runs (183 to 184 atoms): 19 to 270 s each on one H100.", "r²SCAN single point, with a search for lower electronic states, in the DFT code, 9 runs (183 to 184 atoms): 49 to 54 s each on one H100.", "PBEsol stresses of the perfect crystal, for its lattice, in the DFT code (2 atoms): 13 s on 16 vCPUs (AMD EPYC).", "PBEsol single point, with a search for lower electronic states, in the DFT code, 5 runs (183 to 184 atoms): 30 to 42 s each on one H100.", "RPBE stresses of the perfect crystal, for its lattice, in the DFT code (2 atoms): 13 s on 16 vCPUs (AMD EPYC).", "RPBE single point, with a search for lower electronic states, in the DFT code, 5 runs (183 to 184 atoms): 31 to 48 s each on one H100.", "r²SCAN single point, with a search for lower electronic states, in the DFT code (184 atoms): 46 s on one H200.", "PBEsol single point, with a search for lower electronic states, in the DFT code (184 atoms): 31 s on one H200.", "RPBE single point, with a search for lower electronic states, in the DFT code (184 atoms): 31 s on one H200.", "r²SCAN relaxations of forms, paths and saddles in the DFT code, 21 runs (95 to 96 atoms): 152 to 2,478 s each on 8 vCPUs (AMD EPYC, Intel Xeon).", "r²SCAN single point, with a search for lower electronic states, in the DFT code, 11 runs (95 to 96 atoms): 584 to 2,020 s each on 8 vCPUs (AMD EPYC, AMD EPYC 9755, Intel Xeon).", "PBEsol single point, with a search for lower electronic states, in the DFT code, 5 runs (95 to 96 atoms): 355 to 1,407 s each on 8 vCPUs (AMD EPYC, Intel Xeon).", "RPBE single point, with a search for lower electronic states, in the DFT code, 5 runs (95 to 96 atoms): 338 to 1,329 s each on 8 vCPUs (AMD EPYC, Intel Xeon)."]}